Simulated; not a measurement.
{"formula": "Hf2Pd2AlSb", "space_group": "I-42d", "property": "point defect", "of": {"defect": "Al vacancy"}, "method": {"name": "HSE06 supercell at one k-point, with the atoms held where r²SCAN left them after a search in PBEsol, and corrected for its size", "program": "VASP 6.6.1, with our DFT code for the band gap and the permittivities, our DFT code for the step to the valence-band top, and pydefect 0.10.1 for the correction", "known_error": "This sort of defect wasn't checked systematically, but donors' levels deeper than 0.1 eV were 0.3 eV from measured ones on average, and anion vacancies' 0.5 eV. Any check of this hybrid's levels against measurement, here or in the notes, used r²SCAN's step from the supercell's highest filled level to the valence-band top. None was repeated with the hybrid's own step, which is used here. That step is calculated in our DFT code, and is taken to be the same in VASP."}, "notes": ["Charges from +3 to −3 were calculated, in a supercell of 60 atoms whose images lie 11.7 Å apart. There, at one mean-value k-point, away from Γ, VASP relaxed 17 defect structures with PBEsol, and then, with r²SCAN, the best at each charge that the defect held. A relaxation stops, often at its first step in the second functional, once it is predicted to gain under 4 meV more in the first or 8 meV in the second, and that gain is counted. One that runs out of steps may have up to 50 meV left. The size correction (after Kumagai and Oba) uses a static permittivity of 22 to 23 by axis.", "Each charge's spin was chosen at a k-point that splits degenerate levels, and in PBEsol unless another came close there, so a higher one may be the true one.", "The remaining notes are on the crystal's structure and ground state.", "In an intermetallic compound, boride, carbide or silicide of a transition metal, the gap in r²SCAN can be too wide as well as too narrow."], "caution": "Some of these results are doubtful; see the notes after them.", "values": {"host_band_gap_eV": 0.69, "stable_charges": [3, 2, 1, 0], "transition_levels": [{"charges": "+3/+2", "above_valence_band_eV": 0.07, "below_conduction_band_eV": 0.61}, {"charges": "+2/+1", "above_valence_band_eV": 0.22, "below_conduction_band_eV": 0.47}, {"charges": "+1/0", "above_valence_band_eV": 0.31, "below_conduction_band_eV": 0.38}]}, "structure": {"cell": {"a": 6.245, "c": 12.492}, "sites": [["Hf", "8c", 0, 0, 0.2449], ["Pd", "8d", 0.2425, 0.25, 0.125], ["Al", "4a", 0, 0, 0], ["Sb", "4b", 0, 0, 0.5]], "relaxed_in": "r²SCAN", "starting_structure": "a calculated one from the Open Quantum Materials Database"}, "ground_state": {"method": "r²SCAN", "program": "our DFT code", "energy_above_hull_meV_per_atom": 0, "magnetic_order": "none"}, "notes_on_the_results": {"notes": ["VASP then ran HSE06 on seven of the defect's structures and on the perfect cell, with the atoms held. Those are the states that were stable in r²SCAN or might become so, and the hybrid hasn't tested any other charge. The valence-band top is the perfect cell's highest level, moved by HSE06's own step from its k-point to the true top, and the gap of 0.7 eV is HSE06's by our DFT code. These values leave out spin–orbit coupling, which narrows the ground state's gap by 0.02 eV. The step from the perfect cell's highest filled level to the valence-band top is 0.21 eV, by two HSE06 runs in our DFT code on r²SCAN's structures: the perfect supercell at its one k-point, and the crystal's own cell on a k-mesh. Having only one k-point shifts that level, usually downwards through the exact exchange, and counting the step from it cancels that error.", "As the Fermi level rises through the gap, the defect's charge goes from +3 to +2, then +1, then 0. (+3/+2) lies 0.07 eV above the valence-band top and 0.61 eV below the conduction-band bottom. (+2/+1) lies 0.22 eV above the valence-band top and 0.47 eV below the conduction-band bottom. (+1/0) lies 0.31 eV above the valence-band top and 0.38 eV below the conduction-band bottom. No negative state was found to be stable in the gap (though the crossing (0/−1) lies only 0.01 eV inside the conduction band).", "Counting from the valence-band top, the study from r²SCAN's energies, in the same gap, has (+3/+2) at 0.06 eV; (+2/+1) at 0.20 eV; (+1/0) at 0.32 eV; (0/−1) at 0.67 eV.", "At a charge of +1, with two unpaired electrons and 57% of the atoms' spin on five Hf, its 4 nearest Pd (at first 2.68 Å away) move about 0.05 Å outwards, and its 6 nearest Hf (at first 3.06 to 3.12 Å away) move about 0.05 Å outwards. At a charge of 0, with three unpaired electrons, its 4 nearest Pd (at first 2.68 Å away) move about 0.05 Å outwards, and its 6 nearest Hf (at first 3.06 to 3.12 Å away) move by under 0.05 Å on average. At a charge of +2, with one unpaired electron and 60% of the atoms' spin on three Hf and one Pd, its 4 nearest Pd (at first 2.68 Å away) move by under 0.05 Å on average, and its 6 nearest Hf (at first 3.06 to 3.12 Å away) move about 0.05 Å outwards. At a charge of +3, its 4 nearest Pd (at first 2.68 Å away) move by under 0.05 Å on average, and its 6 nearest Hf (at first 3.06 to 3.12 Å away) move about 0.1 Å outwards.", "This method has missed carriers that trap themselves on low-spin Co in its oxides, so it may miss one on Pd here, and a level near a band edge may in truth be deeper. That near the valence-band top, and at so high a charge, (+3/+2) and (+2/+1) may not lie in the gap at all, given the error of the correction for the cell's size.", "In r²SCAN another spin lay about as low at a charge of +1. The hybrid wasn't run with that spin, so such a charge may be more stable than it seems here.", "The charges +2 and +1 are stable by 0.07 eV at most, which is within this method's error, so they may not all be stable."]}, "run_times": {"this_property": ["Our DFT code, r²SCAN single point (12 atoms, 36 k-points): 18 s on 4 vCPUs (Intel Xeon).", "Our DFT code, HSE06 single point with band energies (12 atoms, 75 k-points, bands at 5 k-points): 4.8 min on 16 vCPUs (Intel Xeon).", "Our DFT code, r²SCAN single point with band energies (12 atoms, 75 k-points, bands at 4 k-points): 27 s on 4 vCPUs (Intel Xeon).", "Our DFT code, r²SCAN DFPT Γ-point phonons, permittivity and Born charges with their ground state (12 atoms, 147 k-points, further k-points of its own for the field's response): 4.9 min on 16 vCPUs (Intel Xeon).", "pydefect, finite-size charge corrections, 27 runs: 2 to 3 s each on 4 vCPUs (Intel Xeon), summing to 56 s.", "Our DFT code, HSE06 single point of the perfect supercell for the step to the valence-band top (60 atoms, 1 k-point): 23 s on 16 vCPUs (Intel Xeon).", "Our DFT code, HSE06 single point with band edges for the step to the valence-band top (12 atoms, 100 k-points): 33 s on 16 vCPUs (Intel Xeon).", "Its runs, timed or not, include those on the perfect crystal, and the semilocal search for the defect's structures."]}}